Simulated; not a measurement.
{"formula": "ScW2Tc3", "space_group": "P4/mmm", "property": "orbital make-up of the electronic states", "method": {"name": "r²SCAN, with Löwdin's projections of the states", "program": "our DFT code", "known_error": "In our tests on 61 crystals, our DFT code and VASP agreed within 0.05 eV on a centre and 1 point on a share nine times in ten, but another choice of orbitals often changes a share by 10 to 60% of itself, and typically moves a centre by 0.1 eV, or by 0.3 for an early metal's d and 0.7 for a metal's p."}, "notes": ["Our DFT code projects the states on free atoms' orbitals, made orthogonal by Löwdin's method, and our own script averages over energy, so counts and shares are approximate.", "A shell's centre is the mean energy of the middle 80% of its filled states, over all its element's atoms, and its marks are the means around their 10% and 90% points. Its count includes its share of the bonds, so a formally empty shell has one too.", "Energies are from the Fermi level, and states are counted down to −12 eV, or −17 for Sc 3d and W 5d. A shell may have gaps between its marks, so its centre is a mean and needn't be a level. Weight in a distant band can pull a mark far out, and the centre too.", "Densities of states are of both spins, and are converged to about 5%, except beside narrow peaks and in dips. Those at the Fermi level are averaged over about 0.1 eV, so beside a steep edge they take in its tail.", "The rest of the states lies in shells that aren't named, such as most elements' outer s, or in no orbital, as between the atoms. Most metals' empty p shells aren't projected on, so their neighbours' counts and shares take in part of that weight.", "The d shell of Sc is wide enough to take in part of the neighbours' states, so its weight in the filled states and at the Fermi level can be too high.", "These states are calculated without spin–orbit coupling, which would split W 5d."], "structure": {"cell": {"a": 3.13, "c": 9.623}, "sites": [["Sc", "1a", 0, 0, 0], ["W", "2g", 0, 0, 0.3329], ["Tc", "1d", 0.5, 0.5, 0.5], ["Tc", "2h", 0.5, 0.5, 0.1842]], "relaxed_in": "r²SCAN", "starting_structure": "a calculated one from the Open Quantum Materials Database"}, "values": {"filled_shells": {"Sc 3d": {"electrons_per_atom": 1.9, "centre_eV": -1.94, "lower_mark_eV": -4.0, "upper_mark_eV": -0.7}, "W 5d": {"electrons_per_atom": 4.8, "centre_eV": -3.58, "lower_mark_eV": -5.4, "upper_mark_eV": -1.4}, "Tc 4d": {"electrons_per_atom": 6.2, "centre_eV": -2.81, "lower_mark_eV": -5.0, "upper_mark_eV": -1.0}}, "states_at_the_fermi_level_per_eV_per_atom": 0.31, "mean_states_per_eV_per_atom_in_ranges_from_the_fermi_level": {"−1.5 to 0 eV": 0.75, "−0.3 to 0 eV": 0.26, "0 to 0.3 eV": 0.44, "0 to 1.5 eV": 0.9}, "shares_at_the_fermi_level_percent": {"Tc 4d": 39, "W 5d": 30, "Sc 3d": 9, "the rest": 21}, "states_at_the_fermi_level_per_eV_per_atom_of_its_element": {"Sc 3d": 0.17, "W 5d": 0.28, "Tc 4d": 0.24}}, "ground_state": {"method": "r²SCAN", "program": "our DFT code", "energy_above_hull_meV_per_atom": 0, "magnetic_order": "none"}, "notes_on_the_results": {"notes": ["Within 1.5 eV of the Fermi level the density of states, per eV and atom and averaged over about 0.1 eV, is highest (2.01) at +1.45 eV. Within 1.5 eV of the Fermi level it is lowest (0.25) at −0.15 eV."]}, "run_times": {"this_property": ["Our DFT code, r²SCAN single point with density of states (6 atoms, 484 k-points, 3,087-point k-mesh for the density of states): 34 s on 4 vCPUs (Intel Xeon)."]}}